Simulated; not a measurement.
{"series": "N replaced by 2 O, on bare NbN(100)", "what_changes": "the coverage", "about": "These values are gathered from the members' own records, and the series may have further members that aren't given here. A pair of members is compared in the methods that have both. The methods disagree on it if two put it in opposite orders, each by more than any stated margin, and it's otherwise too close to tell if one is within that margin. Signs are counted likewise. A percentage is null where the mean size is within the margin. Agreement between methods doesn't show that they're right.", "quantities": [{"quantity": "the mean energy of N(surface) + 2 H₂O(g) → 2 O(surface) + NH₃(g) + 1/2 H₂(g), in eV", "methods_and_checks": ["r²SCAN+rVV10, on the lowest structures that a search on learned potentials and DFT's relaxations found. A mean or a change counts from the starting surface. RPBE and rev-vdW-DF2 are single points on the r²SCAN+rVV10 structures and lattice, and of those only rev-vdW-DF2 has dispersion. The cell keeps the untreated lattice, so a modified layer can be strained. Energies have no zero-point, thermal or spin–orbit terms, and none is a barrier. These values haven't been checked against measurements."], "members": [{"member": "1.3 per nm², or 1/8 for each (1×1) cell of the unreconstructed face", "note": "Back bonds broken in the cell, besides those of the atoms that were exchanged: 2. Added atoms that lie beneath a neighbour: 0.", "r²SCAN+rVV10": -1.52, "RPBE": -1.67, "rev-vdW-DF2": -1.1}, {"member": "2.6 per nm², or 1/4 for each (1×1) cell of the unreconstructed face", "note": "Back bonds broken in the cell, besides those of the atoms that were exchanged: 1. Added atoms that lie beneath a neighbour: 1.", "r²SCAN+rVV10": -1.45, "RPBE": -0.83, "rev-vdW-DF2": -1.18}, {"member": "5.2 per nm², or 1/2 for each (1×1) cell of the unreconstructed face", "note": "Back bonds broken in the cell, besides those of the atoms that were exchanged: 8. Added atoms that lie beneath a neighbour: 0. Atoms other than H, N, O, S and halogens that lie over 1.2 Å from the starting places that they best match: 4 Nb (up to 1.9 Å). New bonds among the surface's own atoms: 2 Nb–N. Its own record lists a doubt.", "r²SCAN+rVV10": -1.92, "RPBE": -1.48, "rev-vdW-DF2": -1.6}, {"member": "7.7 per nm², or 3/4 for each (1×1) cell of the unreconstructed face", "note": "Back bonds broken in the cell, besides those of the atoms that were exchanged: 3. Added atoms that lie beneath a neighbour: 1. Atoms other than H, N, O, S and halogens that lie over 1.2 Å from the starting places that they best match: 2 Nb (up to 5.5 Å; 2 lifted by over 1.5 Å, and at most 2.7). New bonds among the surface's own atoms: 1 Nb–N.", "r²SCAN+rVV10": -1.95, "RPBE": -1.52, "rev-vdW-DF2": -1.68}, {"member": "10.3 per nm², or 1 for each (1×1) cell of the unreconstructed face", "note": "Back bonds broken in the cell, besides those of the atoms that were exchanged: 3. Added atoms that lie beneath a neighbour: 3. Atoms other than H, N, O, S and halogens that lie over 1.2 Å from the starting places that they best match: 4 Nb (up to 3.7 Å; 3 lifted by over 1.5 Å, and at most 2.6). Its own record lists a doubt.", "r²SCAN+rVV10": -1.96, "RPBE": -1.48, "rev-vdW-DF2": -1.69}], "agreement": {"margin": 0.03, "all methods": {"on_each_member's_sign": {"agree": 5, "disagree": 0}, "on_each_pair's_order": {"agree": 3, "disagree": 4, "too_close_to_tell": 3}}, "RPBE against r²SCAN+rVV10": {"on_each_member's_sign": {"agree": 5, "disagree": 0}, "on_each_pair's_order": {"agree": 4, "disagree": 3, "too_close_to_tell": 3}, "mean_difference": 0.364, "mean_absolute_difference_as_percent_of_the_mean_size": 24.1, "mean_absolute_difference_in_changes_between_members_as_percent_of_their_mean_size": 109.7}, "rev-vdW-DF2 against r²SCAN+rVV10": {"on_each_member's_sign": {"agree": 5, "disagree": 0}, "on_each_pair's_order": {"agree": 7, "disagree": 1, "too_close_to_tell": 2}, "mean_difference": 0.31, "mean_absolute_difference_as_percent_of_the_mean_size": 17.6, "mean_absolute_difference_in_changes_between_members_as_percent_of_their_mean_size": 24.1}}}, {"quantity": "the change of the work function, in eV", "methods_and_checks": ["r²SCAN+rVV10, on the lowest structures that a search on learned potentials and DFT's relaxations found. A mean or a change counts from the starting surface. RPBE and rev-vdW-DF2 are single points on the r²SCAN+rVV10 structures and lattice, and of those only rev-vdW-DF2 has dispersion. The cell keeps the untreated lattice, so a modified layer can be strained. Energies have no zero-point, thermal or spin–orbit terms, and none is a barrier. These values haven't been checked against measurements. A rebuilt layer's shift of levels depends on the structure that its search ended in, which all the methods share. In 76 such layers a second search moved it by a mean 22% (0.24 eV) in r²SCAN+rVV10, and by up to 2 eV, with a change of sign. It moved 78 plain overlayers' shifts by a mean 4%, and seven of those by 0.05 to 0.5 eV."], "members": [{"member": "1.3 per nm², or 1/8 for each (1×1) cell of the unreconstructed face", "r²SCAN+rVV10": 1.52, "RPBE": 1.5, "rev-vdW-DF2": 1.4}, {"member": "2.6 per nm², or 1/4 for each (1×1) cell of the unreconstructed face", "r²SCAN+rVV10": 1.11, "RPBE": 1.09, "rev-vdW-DF2": 1.02}, {"member": "5.2 per nm², or 1/2 for each (1×1) cell of the unreconstructed face", "note": "Its own record lists a doubt.", "r²SCAN+rVV10": 1.99, "RPBE": 1.9, "rev-vdW-DF2": 1.77}, {"member": "7.7 per nm², or 3/4 for each (1×1) cell of the unreconstructed face", "r²SCAN+rVV10": 2.42, "RPBE": 2.35, "rev-vdW-DF2": 2.18}, {"member": "10.3 per nm², or 1 for each (1×1) cell of the unreconstructed face", "note": "Its own record lists a doubt.", "r²SCAN+rVV10": 1.58, "RPBE": 1.56, "rev-vdW-DF2": 1.4}], "agreement": {"margin": 0.03, "all methods": {"on_each_member's_sign": {"agree": 5, "disagree": 0}, "on_each_pair's_order": {"agree": 9, "disagree": 0, "too_close_to_tell": 1}}, "RPBE against r²SCAN+rVV10": {"on_each_member's_sign": {"agree": 5, "disagree": 0}, "on_each_pair's_order": {"agree": 10, "disagree": 0}, "mean_difference": -0.044, "mean_absolute_difference_as_percent_of_the_mean_size": 2.6, "mean_absolute_difference_in_changes_between_members_as_percent_of_their_mean_size": 6.1}, "rev-vdW-DF2 against r²SCAN+rVV10": {"on_each_member's_sign": {"agree": 5, "disagree": 0}, "on_each_pair's_order": {"agree": 9, "disagree": 0, "too_close_to_tell": 1}, "mean_difference": -0.17, "mean_absolute_difference_as_percent_of_the_mean_size": 9.9, "mean_absolute_difference_in_changes_between_members_as_percent_of_their_mean_size": 12.9}}}, {"quantity": "the energy to take off NbO(g), in eV", "methods_and_checks": ["r²SCAN+rVV10. Each value is one local removal from the lowest structure that a search found, with ligands from within 5 Å. What stays behind was only relaxed, so a value is an upper bound, and can jump by several eV between members with the atom that was within reach and how well its hole heals. All the methods share those structures, so their agreement doesn't make such a jump a trend in etching. None has been checked against a measurement. RPBE and rev-vdW-DF2 are single points on the r²SCAN+rVV10 structures and lattice, and of those only rev-vdW-DF2 has dispersion. The cell keeps the untreated lattice, so a modified layer can be strained. Energies have no zero-point, thermal or spin–orbit terms, and none is a barrier."], "members": [{"member": "1.3 per nm², or 1/8 for each (1×1) cell of the unreconstructed face", "note": "Bonds cut: 4 Nb–N. It had 1 of its 1 ligand already.", "r²SCAN+rVV10": 6.8, "RPBE": 5.53, "rev-vdW-DF2": 6.86}, {"member": "2.6 per nm², or 1/4 for each (1×1) cell of the unreconstructed face", "note": "Bonds cut: 3 Nb–N and 2 Nb–O. It had 1 of its 1 ligand already.", "r²SCAN+rVV10": 6.17, "RPBE": 4.47, "rev-vdW-DF2": 6.15}, {"member": "7.7 per nm², or 3/4 for each (1×1) cell of the unreconstructed face", "note": "Bonds cut: 3 Nb–O and 1 Nb–N. It had 1 of its 1 ligand already.", "r²SCAN+rVV10": 6.82, "RPBE": 5.28, "rev-vdW-DF2": 6.81}, {"member": "10.3 per nm², or 1 for each (1×1) cell of the unreconstructed face", "note": "Bonds cut: 3 Nb–O. It had 1 of its 1 ligand already. Its own record lists a doubt.", "r²SCAN+rVV10": 7.99, "RPBE": 6.41, "rev-vdW-DF2": 7.78}], "agreement": {"margin": 0.03, "all methods": {"on_each_member's_sign": {"agree": 4, "disagree": 0}, "on_each_pair's_order": {"agree": 5, "disagree": 0, "too_close_to_tell": 1}}, "RPBE against r²SCAN+rVV10": {"on_each_member's_sign": {"agree": 4, "disagree": 0}, "on_each_pair's_order": {"agree": 5, "disagree": 0, "too_close_to_tell": 1}, "mean_difference": -1.52, "mean_absolute_difference_as_percent_of_the_mean_size": 21.9, "mean_absolute_difference_in_changes_between_members_as_percent_of_their_mean_size": 24.3}, "rev-vdW-DF2 against r²SCAN+rVV10": {"on_each_member's_sign": {"agree": 4, "disagree": 0}, "on_each_pair's_order": {"agree": 5, "disagree": 0, "too_close_to_tell": 1}, "mean_difference": -0.045, "mean_absolute_difference_as_percent_of_the_mean_size": 1.1, "mean_absolute_difference_in_changes_between_members_as_percent_of_their_mean_size": 15.0}}}, {"quantity": "the energy to take off NbO₂(g), in eV", "methods_and_checks": ["r²SCAN+rVV10. Each value is one local removal from the lowest structure that a search found, with ligands from within 5 Å. What stays behind was only relaxed, so a value is an upper bound, and can jump by several eV between members with the atom that was within reach and how well its hole heals. All the methods share those structures, so their agreement doesn't make such a jump a trend in etching. None has been checked against a measurement. RPBE and rev-vdW-DF2 are single points on the r²SCAN+rVV10 structures and lattice, and of those only rev-vdW-DF2 has dispersion. The cell keeps the untreated lattice, so a modified layer can be strained. Energies have no zero-point, thermal or spin–orbit terms, and none is a barrier."], "members": [{"member": "1.3 per nm², or 1/8 for each (1×1) cell of the unreconstructed face", "note": "Bonds cut: 4 Nb–N and 1 Nb–O. It had 1 of its 2 ligands, and took 1 from other atoms.", "r²SCAN+rVV10": 6.95, "RPBE": 5.31, "rev-vdW-DF2": 6.55}, {"member": "2.6 per nm², or 1/4 for each (1×1) cell of the unreconstructed face", "note": "Bonds cut: 4 Nb–N and 5 Nb–O. It had 1 of its 2 ligands, and took 1 from other atoms.", "r²SCAN+rVV10": 6.46, "RPBE": 4.21, "rev-vdW-DF2": 6.03}, {"member": "5.2 per nm², or 1/2 for each (1×1) cell of the unreconstructed face", "note": "Bonds cut: 3 Nb–N and 4 Nb–O. It had 2 of its 2 ligands already. Its own record lists a doubt.", "r²SCAN+rVV10": 9.05, "RPBE": 6.67, "rev-vdW-DF2": 8.52}, {"member": "7.7 per nm², or 3/4 for each (1×1) cell of the unreconstructed face", "note": "Bonds cut: 3 Nb–O and 1 Nb–N. It had 2 of its 2 ligands already.", "r²SCAN+rVV10": 6.37, "RPBE": 4.43, "rev-vdW-DF2": 5.88}, {"member": "10.3 per nm², or 1 for each (1×1) cell of the unreconstructed face", "note": "Bonds cut: 3 Nb–O. It had 2 of its 2 ligands already. Its own record lists a doubt.", "r²SCAN+rVV10": 7.65, "RPBE": 5.69, "rev-vdW-DF2": 7.06}], "agreement": {"margin": 0.03, "all methods": {"on_each_member's_sign": {"agree": 5, "disagree": 0}, "on_each_pair's_order": {"agree": 9, "disagree": 1}}, "RPBE against r²SCAN+rVV10": {"on_each_member's_sign": {"agree": 5, "disagree": 0}, "on_each_pair's_order": {"agree": 9, "disagree": 1}, "mean_difference": -2.03, "mean_absolute_difference_as_percent_of_the_mean_size": 27.9, "mean_absolute_difference_in_changes_between_members_as_percent_of_their_mean_size": 27.3}, "rev-vdW-DF2 against r²SCAN+rVV10": {"on_each_member's_sign": {"agree": 5, "disagree": 0}, "on_each_pair's_order": {"agree": 10, "disagree": 0}, "mean_difference": -0.488, "mean_absolute_difference_as_percent_of_the_mean_size": 6.7, "mean_absolute_difference_in_changes_between_members_as_percent_of_their_mean_size": 7.3}}}, {"quantity": "the energy to take off NO(g), in eV", "methods_and_checks": ["r²SCAN+rVV10. Each value is one local removal from the lowest structure that a search found, with ligands from within 5 Å. What stays behind was only relaxed, so a value is an upper bound, and can jump by several eV between members with the atom that was within reach and how well its hole heals. All the methods share those structures, so their agreement doesn't make such a jump a trend in etching. None has been checked against a measurement. RPBE and rev-vdW-DF2 are single points on the r²SCAN+rVV10 structures and lattice, and of those only rev-vdW-DF2 has dispersion. The cell keeps the untreated lattice, so a modified layer can be strained. Energies have no zero-point, thermal or spin–orbit terms, and none is a barrier."], "members": [{"member": "1.3 per nm², or 1/8 for each (1×1) cell of the unreconstructed face", "note": "Bonds cut: 5 Nb–N and 1 Nb–O. It had none of its 1 ligand, and took 1 from other atoms.", "r²SCAN+rVV10": 7.4, "RPBE": 6.14, "rev-vdW-DF2": 7.0}, {"member": "2.6 per nm², or 1/4 for each (1×1) cell of the unreconstructed face", "note": "Bonds cut: 5 Nb–N and 1 Nb–O. It had none of its 1 ligand, and took 1 from other atoms.", "r²SCAN+rVV10": 6.45, "RPBE": 4.98, "rev-vdW-DF2": 6.16}, {"member": "5.2 per nm², or 1/2 for each (1×1) cell of the unreconstructed face", "note": "Bonds cut: 5 Nb–N and 2 Nb–O. It had none of its 1 ligand, and took 1 from other atoms. Its own record lists a doubt.", "r²SCAN+rVV10": 8.32, "RPBE": 6.81, "rev-vdW-DF2": 8.02}, {"member": "7.7 per nm², or 3/4 for each (1×1) cell of the unreconstructed face", "note": "Bonds cut: 6 Nb–N and 2 Nb–O. It had none of its 1 ligand, and took 1 from other atoms.", "r²SCAN+rVV10": 7.79, "RPBE": 6.09, "rev-vdW-DF2": 7.41}, {"member": "10.3 per nm², or 1 for each (1×1) cell of the unreconstructed face", "note": "Bonds cut: 5 Nb–N and 3 Nb–O. It had none of its 1 ligand, and took 1 from other atoms. Its own record lists a doubt.", "r²SCAN+rVV10": 9.52, "RPBE": 8.14, "rev-vdW-DF2": 9.1}], "agreement": {"margin": 0.03, "all methods": {"on_each_member's_sign": {"agree": 5, "disagree": 0}, "on_each_pair's_order": {"agree": 9, "disagree": 1}}, "RPBE against r²SCAN+rVV10": {"on_each_member's_sign": {"agree": 5, "disagree": 0}, "on_each_pair's_order": {"agree": 9, "disagree": 1}, "mean_difference": -1.46, "mean_absolute_difference_as_percent_of_the_mean_size": 18.5, "mean_absolute_difference_in_changes_between_members_as_percent_of_their_mean_size": 14.3}, "rev-vdW-DF2 against r²SCAN+rVV10": {"on_each_member's_sign": {"agree": 5, "disagree": 0}, "on_each_pair's_order": {"agree": 10, "disagree": 0}, "mean_difference": -0.358, "mean_absolute_difference_as_percent_of_the_mean_size": 4.5, "mean_absolute_difference_in_changes_between_members_as_percent_of_their_mean_size": 5.1}}}]}